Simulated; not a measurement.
{"series": "on amorphous InGaZnO₄ with 6.9 OH per nm²: MEt₃ binds at O–H and loses Et as C₂H₆", "what_changes": "the central atom M", "about": "These values are gathered from the members' own records, and the series may have further members that aren't given here. A pair of members is compared in the methods that have both. The methods disagree on it if two put it in opposite orders, each by more than any stated margin, and it's otherwise too close to tell if one is within that margin. Signs are counted likewise. A percentage is null where the mean size is within the margin. Agreement between methods doesn't show that they're right.", "quantities": [{"quantity": "the barrier from the lowest earlier minimum on the surface to the saddle, in eV", "methods_and_checks": ["Plane-wave PAW DFT on slabs in VASP 6.6.1, with no zero-point terms. A learned potential proposed the structures, r²SCAN+rVV10 converged them, and any other method is a single point on those. This sort of step missed our check against measurements. Against 4 measured apparent activation energies, of silanes with silica's OH and of water with Al–CH₃, with zero-point terms added, r²SCAN+rVV10 was off by 0.27 eV on average (31% of their mean size), and too low in 2. On the same structures the error was 0.26 eV (30%) in HSE06-D3(BJ), 0.28 eV (33%) in rev-vdW-DF2, 0.48 eV (56%) in RPBE. Of 5 differences over 0.3 eV between those cases, r²SCAN+rVV10 had the right sign in 3, and was off by 0.45 eV (55%) on average. One reference was measured in supercritical CO₂, and one is our slope through two measured rates. No barrier of a metal precursor, or on a nitride, was checked. As a rough test of energies, one molecule's ligand exchanges in r²SCAN+rVV10 released this share of a whole cycle's measured heat, which includes the film's condensation: 72% for Al₂O₃. These checks, and any counts of repeated searches, are from calculations in our DFT code, another code. On our DFT code's structures for 81 cases, VASP's barriers and energies differed from that code's by a mean 0.016 eV in r²SCAN+rVV10 (1.4% of their mean size), by 0.009 eV or less in HSE06-D3(BJ) and RPBE (under 1%), and by 0.031 eV in rev-vdW-DF2 (3%). In the 38 quickest of 64 cases that were repeated whole, r²SCAN+rVV10's values differed by a median 0.013 eV (1%). But three of those searches ended with another path or site, and had values up to fourfold, or 1.5 eV, apart. RPBE has no dispersion term, so can put a state that dispersion binds, as it does a large adsorbed molecule, far too high. The methods' agreement is therefore also counted without it."], "members": [{"member": "Al (monomer)", "note": "It lies at whichever site of one amorphous patch its own search chose, so a difference from another member can be that of their sites.", "r²SCAN+rVV10": 0.43, "HSE06-D3(BJ)": 0.48, "rev-vdW-DF2": 0.35, "RPBE": 0.29}, {"member": "Ga", "note": "It lies at whichever site of one amorphous patch its own search chose, so a difference from another member can be that of their sites.", "r²SCAN+rVV10": 0.61, "HSE06-D3(BJ)": 0.66, "rev-vdW-DF2": 0.49, "RPBE": 0.48}, {"member": "In", "note": "It lies at whichever site of one amorphous patch its own search chose, so a difference from another member can be that of their sites.", "r²SCAN+rVV10": 0.4, "HSE06-D3(BJ)": 0.48, "rev-vdW-DF2": 0.31, "RPBE": 0.32}], "agreement": {"margin": 0.03, "all methods but RPBE": {"on_each_member's_sign": {"agree": 3, "disagree": 0}, "on_each_pair's_order": {"agree": 2, "disagree": 0, "too_close_to_tell": 1}}, "all methods": {"on_each_member's_sign": {"agree": 3, "disagree": 0}, "on_each_pair's_order": {"agree": 2, "disagree": 0, "too_close_to_tell": 1}}, "HSE06-D3(BJ) against r²SCAN+rVV10": {"on_each_member's_sign": {"agree": 3, "disagree": 0}, "on_each_pair's_order": {"agree": 2, "disagree": 0, "too_close_to_tell": 1}, "mean_difference": 0.06, "mean_absolute_difference_as_percent_of_the_mean_size": 12.5, "mean_absolute_difference_in_changes_between_members_as_percent_of_their_mean_size": 14.3}, "rev-vdW-DF2 against r²SCAN+rVV10": {"on_each_member's_sign": {"agree": 3, "disagree": 0}, "on_each_pair's_order": {"agree": 2, "disagree": 0, "too_close_to_tell": 1}, "mean_difference": -0.0967, "mean_absolute_difference_as_percent_of_the_mean_size": 20.1, "mean_absolute_difference_in_changes_between_members_as_percent_of_their_mean_size": 19.0}, "RPBE against r²SCAN+rVV10": {"on_each_member's_sign": {"agree": 3, "disagree": 0}, "on_each_pair's_order": {"agree": 2, "disagree": 0, "too_close_to_tell": 1}, "mean_difference": -0.117, "mean_absolute_difference_as_percent_of_the_mean_size": 24.3, "mean_absolute_difference_in_changes_between_members_as_percent_of_their_mean_size": 28.6}}}, {"quantity": "the largest rise on the whole way from the reactants to the products, any desorption included, in eV", "methods_and_checks": ["Plane-wave PAW DFT on slabs in VASP 6.6.1, with no zero-point terms. A learned potential proposed the structures, r²SCAN+rVV10 converged them, and any other method is a single point on those. This sort of step missed our check against measurements. Against 4 measured apparent activation energies, of silanes with silica's OH and of water with Al–CH₃, with zero-point terms added, r²SCAN+rVV10 was off by 0.27 eV on average (31% of their mean size), and too low in 2. On the same structures the error was 0.26 eV (30%) in HSE06-D3(BJ), 0.28 eV (33%) in rev-vdW-DF2, 0.48 eV (56%) in RPBE. Of 5 differences over 0.3 eV between those cases, r²SCAN+rVV10 had the right sign in 3, and was off by 0.45 eV (55%) on average. One reference was measured in supercritical CO₂, and one is our slope through two measured rates. No barrier of a metal precursor, or on a nitride, was checked. As a rough test of energies, one molecule's ligand exchanges in r²SCAN+rVV10 released this share of a whole cycle's measured heat, which includes the film's condensation: 72% for Al₂O₃. These checks, and any counts of repeated searches, are from calculations in our DFT code, another code. On our DFT code's structures for 81 cases, VASP's barriers and energies differed from that code's by a mean 0.016 eV in r²SCAN+rVV10 (1.4% of their mean size), by 0.009 eV or less in HSE06-D3(BJ) and RPBE (under 1%), and by 0.031 eV in rev-vdW-DF2 (3%). In the 38 quickest of 64 cases that were repeated whole, r²SCAN+rVV10's values differed by a median 0.013 eV (1%). But three of those searches ended with another path or site, and had values up to fourfold, or 1.5 eV, apart. RPBE has no dispersion term, so can put a state that dispersion binds, as it does a large adsorbed molecule, far too high. The methods' agreement is therefore also counted without it."], "members": [{"member": "Al (monomer)", "note": "It lies at whichever site of one amorphous patch its own search chose, so a difference from another member can be that of their sites.", "r²SCAN+rVV10": 0.43, "HSE06-D3(BJ)": 0.48, "rev-vdW-DF2": 0.35, "RPBE": 0.29}, {"member": "Ga", "note": "It lies at whichever site of one amorphous patch its own search chose, so a difference from another member can be that of their sites.", "r²SCAN+rVV10": 0.61, "HSE06-D3(BJ)": 0.66, "rev-vdW-DF2": 0.49, "RPBE": 0.63}, {"member": "In", "note": "It lies at whichever site of one amorphous patch its own search chose, so a difference from another member can be that of their sites.", "r²SCAN+rVV10": 0.4, "HSE06-D3(BJ)": 0.48, "rev-vdW-DF2": 0.31, "RPBE": 0.49}], "agreement": {"margin": 0.03, "all methods but RPBE": {"on_each_member's_sign": {"agree": 3, "disagree": 0}, "on_each_pair's_order": {"agree": 2, "disagree": 0, "too_close_to_tell": 1}}, "all methods": {"on_each_member's_sign": {"agree": 3, "disagree": 0}, "on_each_pair's_order": {"agree": 2, "disagree": 1}}, "HSE06-D3(BJ) against r²SCAN+rVV10": {"on_each_member's_sign": {"agree": 3, "disagree": 0}, "on_each_pair's_order": {"agree": 2, "disagree": 0, "too_close_to_tell": 1}, "mean_difference": 0.06, "mean_absolute_difference_as_percent_of_the_mean_size": 12.5, "mean_absolute_difference_in_changes_between_members_as_percent_of_their_mean_size": 14.3}, "rev-vdW-DF2 against r²SCAN+rVV10": {"on_each_member's_sign": {"agree": 3, "disagree": 0}, "on_each_pair's_order": {"agree": 2, "disagree": 0, "too_close_to_tell": 1}, "mean_difference": -0.0967, "mean_absolute_difference_as_percent_of_the_mean_size": 20.1, "mean_absolute_difference_in_changes_between_members_as_percent_of_their_mean_size": 19.0}, "RPBE against r²SCAN+rVV10": {"on_each_member's_sign": {"agree": 3, "disagree": 0}, "on_each_pair's_order": {"agree": 2, "disagree": 0, "too_close_to_tell": 1}, "mean_difference": -0.01, "mean_absolute_difference_as_percent_of_the_mean_size": 17.4, "mean_absolute_difference_in_changes_between_members_as_percent_of_their_mean_size": 109.5}}}, {"quantity": "the saddle's energy from the gas, in eV", "methods_and_checks": ["Plane-wave PAW DFT on slabs in VASP 6.6.1, with no zero-point terms. A learned potential proposed the structures, r²SCAN+rVV10 converged them, and any other method is a single point on those. This sort of step missed our check against measurements. Against 4 measured apparent activation energies, of silanes with silica's OH and of water with Al–CH₃, with zero-point terms added, r²SCAN+rVV10 was off by 0.27 eV on average (31% of their mean size), and too low in 2. On the same structures the error was 0.26 eV (30%) in HSE06-D3(BJ), 0.28 eV (33%) in rev-vdW-DF2, 0.48 eV (56%) in RPBE. Of 5 differences over 0.3 eV between those cases, r²SCAN+rVV10 had the right sign in 3, and was off by 0.45 eV (55%) on average. One reference was measured in supercritical CO₂, and one is our slope through two measured rates. No barrier of a metal precursor, or on a nitride, was checked. As a rough test of energies, one molecule's ligand exchanges in r²SCAN+rVV10 released this share of a whole cycle's measured heat, which includes the film's condensation: 72% for Al₂O₃. These checks, and any counts of repeated searches, are from calculations in our DFT code, another code. On our DFT code's structures for 81 cases, VASP's barriers and energies differed from that code's by a mean 0.016 eV in r²SCAN+rVV10 (1.4% of their mean size), by 0.009 eV or less in HSE06-D3(BJ) and RPBE (under 1%), and by 0.031 eV in rev-vdW-DF2 (3%). In the 38 quickest of 64 cases that were repeated whole, r²SCAN+rVV10's values differed by a median 0.013 eV (1%). But three of those searches ended with another path or site, and had values up to fourfold, or 1.5 eV, apart. RPBE has no dispersion term, so can put a state that dispersion binds, as it does a large adsorbed molecule, far too high. The methods' agreement is therefore also counted without it."], "members": [{"member": "Al (monomer)", "note": "It lies at whichever site of one amorphous patch its own search chose, so a difference from another member can be that of their sites.", "r²SCAN+rVV10": -1.69, "HSE06-D3(BJ)": -1.6, "rev-vdW-DF2": -1.44, "RPBE": -0.04}, {"member": "Ga", "note": "It lies at whichever site of one amorphous patch its own search chose, so a difference from another member can be that of their sites.", "r²SCAN+rVV10": -0.98, "HSE06-D3(BJ)": -0.89, "rev-vdW-DF2": -0.79, "RPBE": 0.63}, {"member": "In", "note": "It lies at whichever site of one amorphous patch its own search chose, so a difference from another member can be that of their sites.", "r²SCAN+rVV10": -1.17, "HSE06-D3(BJ)": -1.09, "rev-vdW-DF2": -0.97, "RPBE": 0.49}], "agreement": {"margin": 0.03, "all methods but RPBE": {"on_each_member's_sign": {"agree": 3, "disagree": 0}, "on_each_pair's_order": {"agree": 3, "disagree": 0}}, "all methods": {"on_each_member's_sign": {"agree": 1, "disagree": 2}, "on_each_pair's_order": {"agree": 3, "disagree": 0}}, "HSE06-D3(BJ) against r²SCAN+rVV10": {"on_each_member's_sign": {"agree": 3, "disagree": 0}, "on_each_pair's_order": {"agree": 3, "disagree": 0}, "mean_difference": 0.0867, "mean_absolute_difference_as_percent_of_the_mean_size": 6.8, "mean_absolute_difference_in_changes_between_members_as_percent_of_their_mean_size": 1.4}, "rev-vdW-DF2 against r²SCAN+rVV10": {"on_each_member's_sign": {"agree": 3, "disagree": 0}, "on_each_pair's_order": {"agree": 3, "disagree": 0}, "mean_difference": 0.213, "mean_absolute_difference_as_percent_of_the_mean_size": 16.7, "mean_absolute_difference_in_changes_between_members_as_percent_of_their_mean_size": 8.5}, "RPBE against r²SCAN+rVV10": {"on_each_member's_sign": {"agree": 1, "disagree": 2}, "on_each_pair's_order": {"agree": 3, "disagree": 0}, "mean_difference": 1.64, "mean_absolute_difference_as_percent_of_the_mean_size": 128.1, "mean_absolute_difference_in_changes_between_members_as_percent_of_their_mean_size": 7.0}}}, {"quantity": "the adsorption energy, in eV", "methods_and_checks": ["Plane-wave PAW DFT on slabs in VASP 6.6.1, with no zero-point terms. A learned potential proposed the structures, r²SCAN+rVV10 converged them, and any other method is a single point on those. This sort of step missed our check against measurements. Against 4 measured apparent activation energies, of silanes with silica's OH and of water with Al–CH₃, with zero-point terms added, r²SCAN+rVV10 was off by 0.27 eV on average (31% of their mean size), and too low in 2. On the same structures the error was 0.26 eV (30%) in HSE06-D3(BJ), 0.28 eV (33%) in rev-vdW-DF2, 0.48 eV (56%) in RPBE. Of 5 differences over 0.3 eV between those cases, r²SCAN+rVV10 had the right sign in 3, and was off by 0.45 eV (55%) on average. One reference was measured in supercritical CO₂, and one is our slope through two measured rates. No barrier of a metal precursor, or on a nitride, was checked. As a rough test of energies, one molecule's ligand exchanges in r²SCAN+rVV10 released this share of a whole cycle's measured heat, which includes the film's condensation: 72% for Al₂O₃. These checks, and any counts of repeated searches, are from calculations in our DFT code, another code. On our DFT code's structures for 81 cases, VASP's barriers and energies differed from that code's by a mean 0.016 eV in r²SCAN+rVV10 (1.4% of their mean size), by 0.009 eV or less in HSE06-D3(BJ) and RPBE (under 1%), and by 0.031 eV in rev-vdW-DF2 (3%). In the 38 quickest of 64 cases that were repeated whole, r²SCAN+rVV10's values differed by a median 0.013 eV (1%). But three of those searches ended with another path or site, and had values up to fourfold, or 1.5 eV, apart. RPBE has no dispersion term, so can put a state that dispersion binds, as it does a large adsorbed molecule, far too high. The methods' agreement is therefore also counted without it."], "members": [{"member": "Al (monomer)", "note": "It lies at whichever site of one amorphous patch its own search chose, so a difference from another member can be that of their sites.", "r²SCAN+rVV10": -2.12, "HSE06-D3(BJ)": -2.08, "rev-vdW-DF2": -1.79, "RPBE": -0.33}, {"member": "Ga", "note": "It lies at whichever site of one amorphous patch its own search chose, so a difference from another member can be that of their sites.", "r²SCAN+rVV10": -1.58, "HSE06-D3(BJ)": -1.55, "rev-vdW-DF2": -1.29, "RPBE": 0.15}, {"member": "In", "note": "It lies at whichever site of one amorphous patch its own search chose, so a difference from another member can be that of their sites.", "r²SCAN+rVV10": -1.57, "HSE06-D3(BJ)": -1.57, "rev-vdW-DF2": -1.27, "RPBE": 0.17}], "agreement": {"margin": 0.03, "all methods but RPBE": {"on_each_member's_sign": {"agree": 3, "disagree": 0}, "on_each_pair's_order": {"agree": 2, "disagree": 0, "too_close_to_tell": 1}}, "all methods": {"on_each_member's_sign": {"agree": 1, "disagree": 2}, "on_each_pair's_order": {"agree": 2, "disagree": 0, "too_close_to_tell": 1}}, "HSE06-D3(BJ) against r²SCAN+rVV10": {"on_each_member's_sign": {"agree": 3, "disagree": 0}, "on_each_pair's_order": {"agree": 2, "disagree": 0, "too_close_to_tell": 1}, "mean_difference": 0.0233, "mean_absolute_difference_as_percent_of_the_mean_size": 1.3, "mean_absolute_difference_in_changes_between_members_as_percent_of_their_mean_size": 7.3}, "rev-vdW-DF2 against r²SCAN+rVV10": {"on_each_member's_sign": {"agree": 3, "disagree": 0}, "on_each_pair's_order": {"agree": 2, "disagree": 0, "too_close_to_tell": 1}, "mean_difference": 0.307, "mean_absolute_difference_as_percent_of_the_mean_size": 17.5, "mean_absolute_difference_in_changes_between_members_as_percent_of_their_mean_size": 7.3}, "RPBE against r²SCAN+rVV10": {"on_each_member's_sign": {"agree": 1, "disagree": 2}, "on_each_pair's_order": {"agree": 2, "disagree": 0, "too_close_to_tell": 1}, "mean_difference": 1.75, "mean_absolute_difference_as_percent_of_the_mean_size": 99.8, "mean_absolute_difference_in_changes_between_members_as_percent_of_their_mean_size": 10.9}}}, {"quantity": "the reaction energy, in eV", "methods_and_checks": ["Plane-wave PAW DFT on slabs in VASP 6.6.1, with no zero-point terms. A learned potential proposed the structures, r²SCAN+rVV10 converged them, and any other method is a single point on those. This sort of step missed our check against measurements. Against 4 measured apparent activation energies, of silanes with silica's OH and of water with Al–CH₃, with zero-point terms added, r²SCAN+rVV10 was off by 0.27 eV on average (31% of their mean size), and too low in 2. On the same structures the error was 0.26 eV (30%) in HSE06-D3(BJ), 0.28 eV (33%) in rev-vdW-DF2, 0.48 eV (56%) in RPBE. Of 5 differences over 0.3 eV between those cases, r²SCAN+rVV10 had the right sign in 3, and was off by 0.45 eV (55%) on average. One reference was measured in supercritical CO₂, and one is our slope through two measured rates. No barrier of a metal precursor, or on a nitride, was checked. As a rough test of energies, one molecule's ligand exchanges in r²SCAN+rVV10 released this share of a whole cycle's measured heat, which includes the film's condensation: 72% for Al₂O₃. These checks, and any counts of repeated searches, are from calculations in our DFT code, another code. On our DFT code's structures for 81 cases, VASP's barriers and energies differed from that code's by a mean 0.016 eV in r²SCAN+rVV10 (1.4% of their mean size), by 0.009 eV or less in HSE06-D3(BJ) and RPBE (under 1%), and by 0.031 eV in rev-vdW-DF2 (3%). In the 38 quickest of 64 cases that were repeated whole, r²SCAN+rVV10's values differed by a median 0.013 eV (1%). But three of those searches ended with another path or site, and had values up to fourfold, or 1.5 eV, apart. RPBE has no dispersion term, so can put a state that dispersion binds, as it does a large adsorbed molecule, far too high. The methods' agreement is therefore also counted without it."], "members": [{"member": "Al (monomer)", "note": "It lies at whichever site of one amorphous patch its own search chose, so a difference from another member can be that of their sites.", "r²SCAN+rVV10": -3.28, "HSE06-D3(BJ)": -3.22, "rev-vdW-DF2": -3.04, "RPBE": -2.31}, {"member": "Ga", "note": "It lies at whichever site of one amorphous patch its own search chose, so a difference from another member can be that of their sites.", "r²SCAN+rVV10": -2.37, "HSE06-D3(BJ)": -2.32, "rev-vdW-DF2": -2.17, "RPBE": -1.31}, {"member": "In", "note": "It lies at whichever site of one amorphous patch its own search chose, so a difference from another member can be that of their sites.", "r²SCAN+rVV10": -2.51, "HSE06-D3(BJ)": -2.44, "rev-vdW-DF2": -2.3, "RPBE": -1.39}], "agreement": {"margin": 0.03, "all methods but RPBE": {"on_each_member's_sign": {"agree": 3, "disagree": 0}, "on_each_pair's_order": {"agree": 3, "disagree": 0}}, "all methods": {"on_each_member's_sign": {"agree": 3, "disagree": 0}, "on_each_pair's_order": {"agree": 3, "disagree": 0}}, "HSE06-D3(BJ) against r²SCAN+rVV10": {"on_each_member's_sign": {"agree": 3, "disagree": 0}, "on_each_pair's_order": {"agree": 3, "disagree": 0}, "mean_difference": 0.06, "mean_absolute_difference_as_percent_of_the_mean_size": 2.2, "mean_absolute_difference_in_changes_between_members_as_percent_of_their_mean_size": 2.2}, "rev-vdW-DF2 against r²SCAN+rVV10": {"on_each_member's_sign": {"agree": 3, "disagree": 0}, "on_each_pair's_order": {"agree": 3, "disagree": 0}, "mean_difference": 0.217, "mean_absolute_difference_as_percent_of_the_mean_size": 8.0, "mean_absolute_difference_in_changes_between_members_as_percent_of_their_mean_size": 4.4}, "RPBE against r²SCAN+rVV10": {"on_each_member's_sign": {"agree": 3, "disagree": 0}, "on_each_pair's_order": {"agree": 3, "disagree": 0}, "mean_difference": 1.05, "mean_absolute_difference_as_percent_of_the_mean_size": 38.6, "mean_absolute_difference_in_changes_between_members_as_percent_of_their_mean_size": 16.5}}}]}